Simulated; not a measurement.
{"formula": "LaPd9In2", "space_group": "P4/mmm", "property": "plasma frequency and Fermi velocity", "method": {"name": "r²SCAN", "program": "The DFT code and BoltzTraP2 26.3.1", "known_error": "In our tests on 28 metals, its plasma frequencies missed the measured ones by 13% in the median and were mostly too high, most of all in the magnets Fe and FeSn, at 1.7 and 2.6 times the measured."}, "notes": ["BoltzTraP2 interpolated the bands from 1656 irreducible k-points. The sums over the Fermi surface are at 300 K, without spin–orbit coupling. The plasma frequency is Drude's, unscreened. All electrons are taken to have one mean free path λ, which isn't calculated. Correlations that make electrons heavier are left out."], "values": {"plasma_frequency_eV": 3.25, "rms_fermi_velocity_1e5_m_per_s": 3.49, "resistivity_times_mean_free_path_1e-16_ohm_m2": 19.7, "lowest_plasma_frequency_eV": 2.47, "highest_plasma_frequency_eV": 3.57, "resistivity_times_mean_free_path_along_best_axis_1e-16_ohm_m2": 17.9, "resistivity_times_mean_free_path_along_worst_axis_1e-16_ohm_m2": 24.5}, "structure": {"cell": {"a": 4.103, "c": 12.029}, "sites": [["La", "1a", 0, 0, 0], ["Pd", "1c", 0.5, 0.5, 0], ["Pd", "2e", 0, 0.5, 0.5], ["Pd", "2h", 0.5, 0.5, 0.3374], ["Pd", "4i", 0, 0.5, 0.1799], ["In", "2g", 0, 0, 0.3415]], "relaxed_in": "r²SCAN", "starting_structure": "a calculated one from the Alexandria database"}, "ground_state": {"method": "r²SCAN", "program": "dft", "energy_above_hull_meV_per_atom": 28, "magnetic_order": "none"}, "notes_on_the_results": {"notes": ["The plasma frequency is 3.57 eV in the ab plane and 2.47 along c, with a root mean square of 3.25. On their own k-mesh, these sums have 0.56 states per eV and atom at the Fermi level.", "The resistivity times λ is 17.9 × 10⁻¹⁶ Ω m² in the ab plane and 24.5 along c, with a harmonic mean of 19.7."]}, "run_times": {"this_property": ["r²SCAN single point with band energies (12 atoms, 256 k-points, bands at 50 k-points): 27 s on 4 vCPUs (AMD EPYC).", "r²SCAN single point with band energies, 10 runs (12 atoms, 256 k-points): from 10 s (bands at 112 k-points) to 33 s (bands at 320 k-points) on 16 vCPUs (AMD EPYC), summing to 4.0 min.", "BoltzTraP2, band interpolation and Boltzmann transport, 5 runs (12 atoms): from 4 s (9 bands, 112 irreducible k-points) to 16 s (10 bands, 1,656 irreducible k-points) on 4 vCPUs (AMD EPYC), summing to 35 s.", "Together these used 69 vCPU-minutes."]}}